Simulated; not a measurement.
{"formula": "Fe2Zn", "space_group": "Cmcm", "property": "orbital make-up of the electronic states", "method": {"name": "r²SCAN, with Löwdin's projections of the states", "program": "our DFT code", "known_error": "In our tests on 61 crystals, our DFT code and VASP agreed within 0.05 eV on a centre and 1 point on a share nine times in ten, but another choice of orbitals often changes a share by 10 to 60% of itself, and typically moves a centre by 0.1 eV, or by 0.3 for an early metal's d and 0.7 for a metal's p."}, "notes": ["Our DFT code projects the states on free atoms' orbitals, made orthogonal by Löwdin's method, and our own script averages over energy, so counts and shares are approximate.", "A shell's centre is the mean energy of the middle 80% of its filled states, over all its element's atoms, and its marks are the means around their 10% and 90% points. Its count includes its share of the bonds, so a formally empty shell has one too.", "In our tests against measurement (in arXiv:1505.05245 and arXiv:2007.11150), r²SCAN put the d states of Zn and Cd 1.6 to 3.2 eV too high.", "Energies are from the Fermi level, and states are counted down to −12 eV, or −17 for Zn 3d. A shell may have gaps between its marks, so its centre is a mean and needn't be a level. Weight in a distant band can pull a mark far out, and the centre too.", "Densities of states are of both spins, and are converged to about 5%, except beside narrow peaks and in dips. Those at the Fermi level are averaged over about 0.1 eV, so beside a steep edge they take in its tail.", "The rest of the states lies in shells that aren't named, such as most elements' outer s, or in no orbital, as between the atoms. Most metals' empty p shells aren't projected on, so their neighbours' counts and shares take in part of that weight.", "The remaining notes are on the crystal's structure and ground state.", "r²SCAN puts the magnetic metals Cr, Fe and Co too low in energy beside many of their compounds, so one that has been made can seem unstable, most of all where that element is among its competing phases.", "r²SCAN can give a metal moments that are too large, or that the real one lacks, and can choose the wrong order."], "structure": {"cell": {"a": 4.016, "b": 9.111, "c": 3.981}, "sites": [["Fe", "4c", 0, 0.0914, 0.25], ["Fe", "4c", 0, 0.7516, 0.25], ["Zn", "4c", 0, 0.4163, 0.25]], "relaxed_in": "r²SCAN", "starting_structure": "a calculated one from the Alexandria database"}, "values": {"filled_shells": {"Fe 3d": {"electrons_per_atom": 6.9, "centre_eV": -2.26, "lower_mark_eV": -4.2, "upper_mark_eV": -0.7}, "Zn 3d": {"electrons_per_atom": 9.9, "centre_eV": -7.43, "lower_mark_eV": -7.8, "upper_mark_eV": -6.8}}, "states_at_the_fermi_level_per_eV_per_atom": 0.42, "mean_states_per_eV_per_atom_in_ranges_from_the_fermi_level": {"−1.5 to 0 eV": 1.13, "−0.3 to 0 eV": 0.68, "0 to 0.3 eV": 0.37, "0 to 1.5 eV": 0.45}, "shares_at_the_fermi_level_percent": {"Fe 3d": 70, "Zn 3d": 1, "the rest": 29}, "states_at_the_fermi_level_per_eV_per_atom_of_its_element": {"Fe 3d": 0.44, "Zn 3d": 0.012}}, "ground_state": {"method": "r²SCAN", "program": "our DFT code", "energy_above_hull_meV_per_atom": 42, "magnetic_order": "ferromagnetic"}, "notes_on_the_results": {"notes": ["Within 1.5 eV of the Fermi level the density of states, per eV and atom and averaged over about 0.1 eV, is highest (1.57) at −1.30 eV. Within 1.5 eV of the Fermi level it is lowest (0.35) at +0.55 eV."]}, "run_times": {"this_property": ["Our DFT code, r²SCAN single point with density of states (6 atoms, 900 k-points, 5,508-point k-mesh for the density of states, spin-polarised): 48 s on 16 vCPUs (Intel Xeon)."]}}